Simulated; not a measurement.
{"formula": "SrPtCl6", "space_group": "R-3m", "property": "band gap", "method": {"name": "HSE06, without phonons or spin–orbit coupling, but for the values that name the coupling", "program": "dft", "known_error": "We have no test on such crystals, and in our tests on nine compounds of Pd, Pt or Ir without moments, none an oxide, fluoride or chloride, HSE06 missed the measured gap by 0.3 eV on average, either way."}, "notes": ["If this gap lies between the filled and the empty d levels of Pt, excitations within that shell can absorb light far below it.", "The change that spin–orbit coupling makes to the gap is from HSE06 made self-consistent with it.", "Coordinates of k are in the reciprocal axes of the conventional cell."], "caution": "The crystal's structure or ground state is in some doubt; see the notes after the results.", "values": {"band_gap_eV": 2.79, "gap_type": "indirect, but nearly direct", "valence_top_at": "Γ", "conduction_bottom_at": "zone-boundary point k = (0, 1, 0.5)", "least_direct_gap_eV": 2.8, "least_direct_gap_at": "Γ", "band_gap_with_spin_orbit_eV": 2.84, "gap_type_with_spin_orbit": "direct, or nearly so", "least_direct_gap_with_spin_orbit_eV": 2.84}, "structure": {"cell": {"a": 9.554, "c": 7.639}, "sites": [["Sr", "3a", 0, 0, 0], ["Pt", "3b", 0, 0, 0.5], ["Cl", "18h", 0.1125, 0.8875, 0.6815]], "relaxed_in": "r²SCAN+rVV10", "starting_structure": "a calculated one, made by putting other elements into a structure from the Materials Project or the Crystallography Open Database and relaxing it with the learned potential PET-OMat"}, "ground_state": {"method": "r²SCAN+rVV10", "program": "dft", "energy_above_hull_meV_per_atom": 68, "band_gap_eV": 1.8, "band_gap_with_spin_orbit_eV": 1.74, "magnetic_order": "none"}, "notes_on_the_results": {"notes": ["The remaining notes are on the crystal's structure and ground state.", "The crystal's relaxation moved far from the starting structure.", "The crystal lies 68 meV per atom above another structure of this formula, one from Alexandria in space group C2/c."]}, "run_times": {"this_property": ["HSE06 single point with band energies, 2 runs (8 atoms): 10 s (54 k-points, bands at 4 k-points) and 15 s (3×3×3 k-mesh, bands at 1 k-point) on 16 vCPUs.", "HSE06+SOC single point with band energies (8 atoms, 3×3×3 k-mesh, bands at 1 k-point): 32 s on 16 vCPUs (AMD EPYC).", "Together these used 15 vCPU-minutes."]}}